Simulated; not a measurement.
{"film": "ZrAl3", "face": "D0₂₃-ZrAl₃(110)", "precursor": "ZrCl4", "co_reactants": ["Al(C2H5)3"], "about": "A calculated cycle of thermal atomic layer deposition (ALD), in growth on one face of the film itself, so it says nothing of nucleation on another material. Its values are calculated, and use a measurement only where they say so. The precursor and the process may never have been tried, and volatility wasn't calculated. * marks an adsorbed species, (g) a gas and (s) a solid. Formulas show which atoms are joined, and no multiple bonds.", "caveat": "In rev-vdW-DF2's tests of this slab with Cl, CO and an adatom, a finer k-mesh than the energies' moved an energy of adsorption by up to 0.03 eV (1.9%), a wider cell (where the site was the same) by 0.01 eV (0.7%), and more held layers by 0.05 eV (3.6%), where the percentages are of those energies' mean size. The film is taken to be this form of the crystal, though it may grow in another, or be amorphous.", "series": ["Thermal ALD on D0₂₃-ZrAl₃(110) with Al(C2H5)3, in which the metal's precursor changes", "Thermal ALD on D0₂₃-ZrAl₃(110) from ZrCl4, in which the co-reactant changes", "Thermal ALD from ZrCl4 and Al(C2H5)3, in which the film or its face changes"], "conditions": "ZrCl4 at 10 Pa for 2 s, then Al(C2H5)3 at 100 Pa for 10 s, each followed by 5 s in vacuum. Single Al(C2H5)3 units are in equilibrium with larger molecules, which are taken to land as such units with no barrier.", "method": {"slab": "The slab was cut from the crystal at rev-vdW-DF2's lattice (a = 4.007, c = 17.296 Å), and is 8.6 Å thick, with its lowest 57% of atoms held and Al outermost. In rev-vdW-DF2 it had the lowest surface energy of 26 endings of 5 low-index faces that aren't polar, each in its smallest cell, at chemical potentials midway between those of the film's equilibria with its two neighbouring solids.", "dft": "Plane-wave PAW DFT in our DFT code. Each adsorbed fragment and each step was calculated alone on a slab about 11 to 14 Å wide. Learned potentials proposed poses and paths, and rev-vdW-DF2 gave the structures and the adsorbates' harmonic vibrations. r²SCAN+rVV10, optB88-vdW and RPBE are single points on those. optB88-vdW is close kin to rev-vdW-DF2, so their agreement shows little. RPBE has no dispersion, and can leave a molecule unbound on those structures, which acts as a false barrier to its landing, so its kinetics means little for bulky precursors.", "network": "The steps were listed by rule: the loss of each ligand, the scissions of small fragments, chosen transfers of H and of ligands, and the ways to volatile products. A step outside that list may be faster. A metal complex or silane that any of our cycles doses is taken only in the pose in which it lands, even where a step makes it on the face. Some have a form that is lower by 0.2 to about 2 eV, so such a step can be far too slow. No step here joins C* to C2*, which can matter. The co-reactant by itself runs on all this cycle's steps, which depend on the precursor's ligands, so its own deposit, and whether growth counts as self-limited, can differ greatly between cycles on one face.", "rates": "Harmonic transition-state theory, on the adsorbates' own modes less a saddle's lowest, with those under 50 cm⁻¹ raised to that, and ideal gases with their full entropy. There's no tunnelling, and equivalent paths count once. Diffusion and a molecule's landing in its adsorbed state are assumed to have no barrier. An atom joins or leaves a solid, with no barrier, as a bare adatom. On a flat face a lone one usually lies well above the solid, so the last ligand may leave more easily at a real step or island. A metal atom can also do so with one of the face's O, as at a kink, and in a further run with one halogen. Either can give etching, which may or may not be real. Where DFT's layers of a compound film's own elements, or of Al or Zn, gather into islands, atoms also pass straight between those and the solids, which can speed etching as well as growth, though a step's values are a lone adatom's. Other atoms first have to leave theirs.", "simulation": "Our own mean-field rate equations, with 15 sites a nm² and nothing fitted to measurements, ran from the clean face for up to 100 cycles. Residues can go on building up for thousands, so even a growth that isn't marked as still changing may later fall, or stop. By-products never return, one with a metal, Si or B but no C or H leaves no faster than its vapour pressure in that functional allows (where it isn't also a reactant, and the calculated solids and 100 Pa of O2 can make it up; RPBE's is often many powers of ten above the others', and can give false etching), and the face keeps its structure. In a cycle, residues stay on top and block the face, and a solid that their chemical potentials favour is only noted. The precursor was also run by itself, on the steps that all its cycles on this face share, and once more with its metal's carbides, nitrides, oxides and phosphides free to grow and one atomic layer of the film within reach. Any carbon of its own can also become graphite, with no barrier, in a third such run, and in no other. In those three its own O, and its N except on a nitride, are crowded as its other fragments are. No other solid has a surface of its own, so the model can miss the growth of an oxide that ends a real window. The cycles ended sooner only where they repeated exactly, or were very slow to integrate. Any others are marked as still changing if their deposit varied by over 5% plus 0.005 atoms a nm² in the last 30, unless they swing. A swing's mean can depend on the time steps. The metal and each calculated compound of the film's two elements can grow, with no barrier to nucleation or to mixing, though a bare metal atom reaches a compound only through its pure solid, and one atomic layer of the earlier film can react in each cycle, or in the whole of a reactant's run by itself. Many windows rest on that depth. Bare foreign adatoms that are under 1e-20 a site name no solid, unless the face also holds islands of them, or bare carbon chains.", "crowding": "A fragment's binding weakens as in DFT's layers of it, or of one with the same two or more atoms other than H, and steeply beyond the densest, which a small cell can make too sharp for a large ligand. Any other, and NH3, is raised by the layer's spreading pressure times its van der Waals footprint, and if it's volatile by at most its binding. Any attraction in DFT's layers is left out, unless single atoms gather into islands. A gas with a calculated vapour pressure counts as volatile above 1e-4 Pa, a sharp switch that can itself start or stop the growth. Only this cycle's own layers lend their curves, so another cycle on this face may crowd the same fragment differently. A molecule that may lie on top of the layer takes almost no room, so one that evaporates slowly can pile up past a layer. A metal complex's saddle is raised as its reactants are, and any other by the mean of its two sides. There are no hydrogen bonds between unlike species, so NH3 and H2O are hindered too much. In 5678 of our rev-vdW-DF2 calculations of a fragment or a saddle in a layer of another, made after this rule was chosen, the mean rise was 0.52 eV, and 0.80 eV by this rule, whose mean error was 0.50 eV (77% of the rises' mean size). 40% of those layers were of O, CO, Cl or F, and 75% on pure metals. A full layer can jam, since a step's products need their whole size in it, which can give a false lack of growth. Growth can be very sensitive to those sizes: making one residue 7% smaller cut one cycle's a hundredfold, and giving fragments that differ only in H their own sizes, in place of one, moved some onsets by over 200 K, in several functionals alike. The model also assumes that H crowds only H, that bare metal atoms crowd only each other, that a co-reactant's own O, N, halogen, Si, B, Al or Zn species crowd only each other (but for O beside a halide or oxide precursor), and that all the rest crowd each other. In DFT's layers those groups do crowd each other. The assumption stands in for a real layer's defects and for reactions on top of it, so the groups' amounts can add up to more than a real face holds. One further run has a single group."}, "checks_against_measurements": ["This model missed our pass mark against published processes (70% of each outcome right, and temperatures within 50 K, better than guessing their median and 75% in order). So did an earlier version, whose cases guided its changes. It ran at its own doses, on flat faces, and is fitted to no case, but wasn't built blind to any. Growth counted, self-limited or not, at any temperature that the paper tried, unless one foreign solid stayed favoured. The figures are rev-vdW-DF2's. Its new cases are too few for a pass. Of 6 processes that grew the metal, it grew it in 3, but all of those are just old cases with one more dose. In 6 that grew an oxide or a nitride, it grew no metal, but nothing else either. For 7 precursors, its temperatures of decomposition were a mean 219 K from the published ones (42% of the absolute temperature; +162 K with its sign), or 120 K (23%; +40 K) if their carbon can become graphite, against 85 K for guessing their median. Many of the published ones are only upper bounds, and one is disputed. On the old cases, which are no test of the changes, it grew the metal in 19 of the 24 that did (RPBE in 4, and rev-vdW-DF2 in 2 if every adsorbate crowds every other), and wrongly in 3 of the 11 that didn't. It was off by 78 K (16%; +58 K) in 18 lowest reported temperatures of growth, against 47 K for guessing, and by 267 K (50%; +255 K) in 8 of decomposition, or 126 K (24%; +37 K) with graphite, against 86 K. Temperatures outside 50 to 650 °C count as those ends, and without graphite 9 of the 15 precursors didn't decompose below 650 °C. Most of the processes that grew the metal burn the ligands of Ru, Rh or Ir, and none confirms the model's growth from a chloride, or of a silicide or an aluminide.", "The model also missed our pass mark on published processes for Co, Cu, Ni, Pt, W and four nitrides, with no silicide or aluminide among them. They were listed beforehand, but the model was then changed after runs on closely related cycles, and a few weren't calculated. In rev-vdW-DF2 it grew the metal in 13 of 15 that did (7 if every adsorbate crowds every other, and 4 in RPBE), though two of those were only a Cu precursor's own decomposition. The count stayed at 13 until more of nitrogen's steps were added, which made it 14, but that came after these results had been seen, so the gain is no test. It grew the metal in just 2 of 12 more that had been set aside as poorer tests. It grew a conducting nitride in 2 of 10 that did, and only from 450 °C. Of 28 that gave an oxide, another nitride or nothing, it wrongly grew the conductor in 11 (4 with that crowding), and nothing in 14. With O₂ or O₃ as the only co-reactant, all 12 processes of Co, Cu, Ni and W really gave oxides, but it gave the metal in 7. It was off by a mean 122 K (23% of the absolute temperature; +89 K with its sign) in 11 lowest reported temperatures of growth, most of all on the nitrides, against 79 K for guessing their median. In 11 temperatures of decomposition, many only bounds and none on Cu or Ni, it was off by 264 K (51%; +264 K), or 135 K (26%; +84 K) with graphite, against 66 K. Those figures count as 650 °C the 2 that didn't grow below that, and the 7 that didn't decompose (1 with graphite).", "Against the tabulated enthalpies of 26 whole reactions of 12 precursors (halides, carbonyls and RuO₄), for each molecule of precursor, the mean absolute error was 1.57 eV (47% of the mean size) in rev-vdW-DF2, 1.59 (47%) in r²SCAN+rVV10, 1.94 (57%) in optB88-vdW and 1.76 (52%) in RPBE. Every one was too far uphill in every method, so the methods' spread doesn't show this error. VASP repeated three of them in all but RPBE, and was a further 0.05 to 0.36 eV uphill (2% to 13% of the error). In rev-vdW-DF2, 93 differences between them of over 0.3 eV (5.1 on average) were 15% off, and 95% had the right sign. So rev-vdW-DF2 missed our pass mark (0.5 eV and 15%). For 3 that burn two precursors' ligands, the mean absolute error was 5.53 eV (8.9% of the mean size) in rev-vdW-DF2, 4.46 (7.1%) in r²SCAN+rVV10, 5.67 (9.1%) in optB88-vdW and 4.88 (7.8%) in RPBE. So rev-vdW-DF2 missed our pass mark (the same).", "Against 15 barriers of small molecules on Ru, Rh, Ir and NiAl, derived from measurements (three are those of functionals that match molecular beams, one of them RPBE), the mean absolute error was 0.41 eV (46% of the mean size) in rev-vdW-DF2, 0.50 (55%) in r²SCAN+rVV10, 0.35 (39%) in optB88-vdW and 0.16 (18%) in RPBE. On average rev-vdW-DF2 put the 7 from the gas 0.56 eV (77%) too low, the 5 splittings on the surface 0.29 eV (31%) too low and the 3 recombinations 0.28 eV (22%) too high. In rev-vdW-DF2, 29 differences between them of over 0.2 eV (0.87 on average) were 58% off, and 86% had the right sign. So rev-vdW-DF2 missed our pass mark (0.2 eV and 25%, with differences under 50% off and 85% right in sign). RPBE met it. Trends between faces are barely tested. No measured case had a halogen, a precursor or a large ligand, or was on Mo or a silicide.", "Against 9 binding energies of H, O and small molecules on Ru, Rh and Ir, derived from measurements, the mean absolute error was 0.33 eV (29% of the mean size) in rev-vdW-DF2, 0.49 (43%) in r²SCAN+rVV10, 0.33 (29%) in optB88-vdW and 0.29 (25%) in RPBE. In rev-vdW-DF2, all of them were too strong. RPBE's error is mostly that of NH₃ and two alkanes, which it binds too weakly or not at all. In rev-vdW-DF2, 7 differences between them of over 0.2 eV (0.61 on average) were 25% off, and 100% had the right sign. So rev-vdW-DF2 missed our pass mark (0.2 eV and 25%, with differences under 50% off and 85% right in sign). Trends between faces are barely tested. No measured case had a halogen, a precursor or a large ligand, or was on Mo or a compound."], "this_network": {"fragments": 39, "steps": {"with a saddle": 54, "with no saddle on their lowest proposed path": 3, "with an estimated top": 2, "dropped, since a fragment of theirs falls apart by itself": 2}, "layers": 11}, "how_steps_are_given": "Each functional's list is the reaction energy and the barrier (electronic, in eV), and log10 of the rate constant per second at 200, 300 and 400 °C. All are for the bare face, and count from reactants that lie apart, so crowding changes them. A rate is the constant times each reactant's coverage, and a landing's is for one site at its dose's pressure. The bonds and the prefactor are rev-vdW-DF2's, and the prefactor goes with the electronic barrier at 300 °C. The lists of fastest steps rank only scissions, chosen transfers and desorption, and not additions or most other reverse steps, which may be faster.", "cycle": {"simulation": "rev-vdW-DF2's at 250 °C", "outcome": "growth, with solid ZrC favoured; the co-reactant by itself, from the clean face, goes on depositing its own metal", "its last cycle's balance for each Zr atom, to two figures, without traces but with side reactions, which an endless supply of gas can make huge": "6.9 Al(C2H5)3(g) + ZrCl4(g) → ZrAl3(s) + 3.8 Al(C2H5)2Cl(g) + 0.083 Al(C2H5)Cl2(g) + 9.4 C2H4(g) + 0.28 C2H6(g) + 3.4 C2H2(g) + 9.6 H2(g)", "route": "One closed route along that cycle's net flows, for one unit of ZrAl3. Others run beside it, so its net reaction needn't be the balance.", "net": {"reaction": "7 Al(C2H5)3(g) + ZrCl4(g) → ZrAl3(s) + 4 Al(C2H5)2Cl(g) + 13 C2H4(g) + 13/2 H2(g)", "electronic energy, and free energy at 200, 300 and 400 °C with each gas at 1 bar, in eV": {"rev-vdW-DF2": [10.2, -0.98, -2.94, -4.88], "r²SCAN+rVV10": [11.58, 0.39, -1.56, -3.51], "optB88-vdW": [10.52, -0.66, -2.62, -4.56], "RPBE": [8.95, -2.23, -4.19, -6.13]}, "agreement": "The functionals agree on the sign at 300 °C, where they differ by up to 2.63 eV, or 93% of its mean size."}, "doses": [{"dose": "ZrCl4", "sum": "ZrCl4(g) + 13/3 Al* → ZrAl3(s) + 4/3 AlCl3*", "steps": [{"step": "ZrCl4(g) → ZrCl4*", "rev-vdW-DF2": [-2.44, 0.0, 3.7, 3.7, 3.6], "r²SCAN+rVV10": [-2.6, 0.0, 3.7, 3.7, 3.6], "optB88-vdW": [-2.44, 0.0, 3.7, 3.7, 3.6], "RPBE": [-1.11, 0.0, 3.7, 3.7, 3.6]}, {"step": "ZrCl4* → ZrCl3* + Cl*", "rev-vdW-DF2": [0.47, 0.97, 3.2, 5.0, 6.2], "r²SCAN+rVV10": [0.55, 1.13, 1.5, 3.6, 5.1], "optB88-vdW": [0.49, 0.95, 3.4, 5.1, 6.4], "RPBE": [0.35, 0.81, 4.9, 6.4, 7.5], "bonds_at_the_saddle": "Zr–Cl 5.70 Å", "log10_prefactor": 13.5}, {"step": "ZrCl3* → ZrCl2* + Cl*", "rev-vdW-DF2": [-0.16, 0.39, 8.4, 9.1, 9.6], "r²SCAN+rVV10": [-0.21, 0.43, 8.0, 8.8, 9.3], "optB88-vdW": [-0.16, 0.39, 8.4, 9.2, 9.7], "RPBE": [-0.35, 0.36, 8.7, 9.4, 9.8], "bonds_at_the_saddle": "Zr–Cl 3.37 Å", "log10_prefactor": 12.5}, {"step": "ZrCl2* → ZrCl* + Cl*", "rev-vdW-DF2": [0.1, 0.7, 5.1, 6.4, 7.3], "r²SCAN+rVV10": [0.11, 0.77, 4.4, 5.8, 6.8], "optB88-vdW": [0.1, 0.69, 5.2, 6.5, 7.4], "RPBE": [0.0, 0.65, 5.7, 6.9, 7.7], "bonds_at_the_saddle": "Zr–Cl 3.36 Å", "log10_prefactor": 12.6}, {"step": "ZrCl* → Zr* + Cl*", "rev-vdW-DF2": [0.76, 1.24, -0.8, 1.5, 3.1], "r²SCAN+rVV10": [0.78, 1.34, -1.9, 0.6, 2.3], "optB88-vdW": [0.79, 1.25, -0.9, 1.4, 3.0], "RPBE": [0.86, 1.34, -1.9, 0.6, 2.4], "bonds_at_the_saddle": "Zr–Cl 3.53 Å", "log10_prefactor": 12.4}, {"step": "Al* + Cl* → AlCl*", "times": "4/3", "rev-vdW-DF2": [0.34, 0.62, 6.2, 7.3, 8.1], "r²SCAN+rVV10": [0.29, 0.7, 5.2, 6.5, 7.5], "optB88-vdW": [0.33, 0.59, 6.4, 7.5, 8.3], "RPBE": [0.24, 0.61, 6.2, 7.4, 8.2], "bonds_at_the_saddle": "Al–Cl 2.81 Å", "log10_prefactor": 12.7}, {"step": "AlCl* + Cl* → AlCl2*", "times": "4/3", "rev-vdW-DF2": [-0.1, 0.17, 10.8, 11.2, 11.4], "r²SCAN+rVV10": [-0.02, 0.27, 9.8, 10.3, 10.6], "optB88-vdW": [-0.12, 0.15, 11.0, 11.3, 11.5], "RPBE": [-0.02, 0.21, 10.3, 10.8, 11.0], "bonds_at_the_saddle": "Al–Cl 3.08 Å", "log10_prefactor": 12.6}, {"step": "AlCl2* + Cl* → AlCl3*", "times": "4/3", "rev-vdW-DF2": [0.02, 0.16, 10.7, 11.0, 11.2], "r²SCAN+rVV10": [-0.03, 0.16, 10.6, 10.9, 11.1], "optB88-vdW": [-0.02, 0.15, 10.8, 11.1, 11.3], "RPBE": [0.08, 0.23, 9.9, 10.3, 10.6], "bonds_at_the_saddle": "Al–Cl 2.97 Å", "log10_prefactor": 12.4}, {"step": "Zr* → Zr(s)", "reaction_energy_eV": {"rev-vdW-DF2": -0.55, "r²SCAN+rVV10": -0.43, "optB88-vdW": -0.56, "RPBE": -0.34}}, {"step": "1/3 Zr(s) + Al* → 1/3 ZrAl3(s)", "times": "3", "reaction_energy_eV": {"rev-vdW-DF2": -0.68, "r²SCAN+rVV10": -0.76, "optB88-vdW": -0.66, "RPBE": -0.64}}]}, {"dose": "Al(C2H5)3", "sum": "7 Al(C2H5)3(g) + 4/3 AlCl3* → 4 Al(C2H5)2Cl(g) + 13/3 Al* + 13 C2H4(g) + 13/2 H2(g)", "steps": [{"step": "Al(C2H5)3(g) → Al(C2H5)3*", "times": "7", "rev-vdW-DF2": [-1.38, 0.0, 4.9, 4.8, 4.8], "r²SCAN+rVV10": [-1.54, 0.0, 4.9, 4.8, 4.8], "optB88-vdW": [-1.34, 0.0, 4.9, 4.8, 4.8], "RPBE": [-0.04, 0.0, -1.2, -1.1, -1.0]}, {"step": "Al(C2H5)3* → Al(C2H5)* + 2 C2H5*, with no saddle by assumption", "times": "7", "note": "Many starts of Al(C2H5)3* fell apart as they relaxed on the learned potential PET-MAD, so the simulation lets it split and rejoin with no saddle, beside any path that has one. DFT didn't test that.", "reaction_energy_eV": {"rev-vdW-DF2": -0.28, "r²SCAN+rVV10": -0.22, "optB88-vdW": -0.3, "RPBE": -0.72}}, {"step": "AlCl3* → AlCl2* + Cl*", "times": "4/3", "rev-vdW-DF2": [-0.02, 0.14, 11.3, 11.6, 11.8], "r²SCAN+rVV10": [0.03, 0.19, 10.8, 11.2, 11.4], "optB88-vdW": [0.02, 0.16, 11.1, 11.4, 11.6], "RPBE": [-0.08, 0.15, 11.2, 11.5, 11.7], "bonds_at_the_saddle": "Al–Cl 2.97 Å", "log10_prefactor": 12.8}, {"step": "Al(C2H5)* → Al* + C2H5*", "times": "13/3", "rev-vdW-DF2": [0.11, 0.77, 4.6, 6.0, 7.0], "r²SCAN+rVV10": [0.21, 0.85, 3.7, 5.2, 6.3], "optB88-vdW": [0.09, 0.79, 4.4, 5.8, 6.8], "RPBE": [0.19, 0.9, 3.2, 4.8, 6.0], "bonds_at_the_saddle": "Al–C 2.36 Å", "log10_prefactor": 12.8}, {"step": "AlCl2* + C2H5* → Al(C2H5)Cl2*", "times": "4/3", "note": "Its lowest proposed path had no saddle. Any further barrier is the height of a pose on that path over the lowest one.", "rev-vdW-DF2": [-0.31, 0.03, 11.8, 11.9, 12.0], "r²SCAN+rVV10": [-0.37, 0.0, 12.8, 12.8, 12.7], "optB88-vdW": [-0.32, 0.06, 11.4, 11.6, 11.8], "RPBE": [-0.18, 0.23, 9.7, 10.1, 10.5], "log10_prefactor": 12.1}, {"step": "Al(C2H5)Cl2* → Al(C2H5)Cl* + Cl*", "times": "4/3", "rev-vdW-DF2": [0.01, 0.12, 11.6, 11.8, 12.0], "r²SCAN+rVV10": [0.02, 0.16, 11.2, 11.5, 11.7], "optB88-vdW": [0.04, 0.13, 11.5, 11.7, 11.9], "RPBE": [-0.11, 0.09, 11.9, 12.1, 12.2], "bonds_at_the_saddle": "Al–Cl 3.14 Å", "log10_prefactor": 12.8}, {"step": "Al(C2H5)* + Cl* → Al(C2H5)Cl*", "times": "8/3", "rev-vdW-DF2": [0.06, 0.18, 10.8, 11.2, 11.4], "r²SCAN+rVV10": [0.12, 0.28, 9.8, 10.4, 10.7], "optB88-vdW": [0.02, 0.15, 11.2, 11.5, 11.7], "RPBE": [0.13, 0.22, 10.4, 10.8, 11.1], "bonds_at_the_saddle": "Al–Cl 3.21 Å", "log10_prefactor": 12.8}, {"step": "Al(C2H5)Cl* + C2H5* → Al(C2H5)2Cl*", "times": "4", "note": "Its lowest proposed path had no saddle. Any further barrier is the height of a pose on that path over the lowest one.", "rev-vdW-DF2": [0.06, 0.06, 11.3, 11.5, 11.6], "r²SCAN+rVV10": [0.0, 0.0, 12.0, 12.1, 12.1], "optB88-vdW": [0.07, 0.08, 11.1, 11.4, 11.5], "RPBE": [0.31, 0.33, 8.4, 9.1, 9.6], "log10_prefactor": 12.0}, {"step": "Al(C2H5)2Cl* → Al(C2H5)2Cl(g)", "times": "4", "rev-vdW-DF2": [1.64, 1.64, 1.0, 3.8, 5.9], "r²SCAN+rVV10": [1.77, 1.77, -0.4, 2.7, 4.9], "optB88-vdW": [1.62, 1.62, 1.1, 4.0, 6.0], "RPBE": [0.49, 0.49, 13.0, 13.1, 13.1], "log10_prefactor": 18.3}, {"step": "C2H5* → C2H4* + H*", "times": "13", "rev-vdW-DF2": [0.09, 1.21, 1.1, 3.1, 4.6], "r²SCAN+rVV10": [0.12, 1.26, 0.6, 2.7, 4.2], "optB88-vdW": [0.08, 1.28, 0.4, 2.6, 4.1], "RPBE": [0.23, 1.35, -0.3, 1.9, 3.5], "bonds_at_the_saddle": "C–H 1.65 Å", "log10_prefactor": 13.8}, {"step": "C2H4* → C2H4(g)", "times": "13", "rev-vdW-DF2": [1.03, 1.03, 6.1, 7.9, 9.1], "r²SCAN+rVV10": [1.08, 1.08, 5.6, 7.5, 8.8], "optB88-vdW": [1.08, 1.08, 5.6, 7.5, 8.8], "RPBE": [0.55, 0.55, 11.2, 12.1, 12.8], "log10_prefactor": 17.0}, {"step": "2 H* → H2*", "times": "13/2", "note": "Its top is the highest of several saddles.", "rev-vdW-DF2": [0.5, 1.0, 2.9, 4.7, 6.0], "r²SCAN+rVV10": [0.6, 1.1, 1.8, 3.8, 5.2], "optB88-vdW": [0.48, 1.07, 2.1, 4.1, 5.5], "RPBE": [0.38, 1.03, 2.6, 4.5, 5.8], "bonds_at_the_saddle": "H–H 1.08 Å", "log10_prefactor": 13.5}, {"step": "H2* → H2(g)", "times": "13/2", "rev-vdW-DF2": [0.06, 0.06, 11.4, 11.4, 11.3], "r²SCAN+rVV10": [0.05, 0.05, 11.5, 11.4, 11.4], "optB88-vdW": [0.07, 0.07, 11.3, 11.3, 11.2], "RPBE": [-0.01, 0.0, 12.1, 11.9, 11.8], "log10_prefactor": 11.9}]}]}, "competing_reactions": {"fastest_steps_of_each_reactant_and_ligand": {"ZrCl4*": [{"step": "ZrCl4* + Al(C2H5)* + C2H5* → Al(C2H5)2Cl* + ZrCl3*", "note": "No minimum was found for Al(C2H5)2*, whose pieces stand for it.", "rev-vdW-DF2": [0.59, 0.82, 4.2, 5.6, 6.7], "r²SCAN+rVV10": [0.68, 0.91, 3.2, 4.9, 6.0], "optB88-vdW": [0.59, 0.8, 4.4, 5.8, 6.8], "RPBE": [0.78, 0.97, 2.5, 4.3, 5.6], "bonds_at_the_saddle": "Zr–Cl 4.40 Å, Al–Cl 3.05 Å", "log10_prefactor": 12.8}, {"step": "ZrCl4* → ZrCl3* + Cl*", "values": "as above"}, {"step": "ZrCl4* + Al* → ZrCl3* + AlCl*", "note": "Its top is the highest of several saddles.", "rev-vdW-DF2": [0.82, 1.06, 1.4, 3.3, 4.7], "r²SCAN+rVV10": [0.84, 1.14, 0.4, 2.6, 4.1], "optB88-vdW": [0.82, 1.05, 1.5, 3.4, 4.8], "RPBE": [0.59, 0.99, 2.1, 3.9, 5.2], "bonds_at_the_saddle": "Zr–Cl 3.28 Å, Cl–Al 2.17 Å", "log10_prefactor": 12.6}, {"step": "ZrCl4* → ZrCl4(g)", "rev-vdW-DF2": [2.44, 2.44, -7.7, -3.3, -0.3], "r²SCAN+rVV10": [2.6, 2.6, -9.4, -4.8, -1.6], "optB88-vdW": [2.44, 2.44, -7.7, -3.3, -0.3], "RPBE": [1.11, 1.11, 6.5, 8.4, 9.7], "log10_prefactor": 18.1}], "Al(C2H5)3*": [{"step": "Al(C2H5)3* → Al(C2H5)* + 2 C2H5*", "note": "In DFT further bonds parted beyond its top. No minimum was found for Al(C2H5)2*, whose pieces stand for it.", "rev-vdW-DF2": [-0.28, 0.05, 12.2, 12.3, 12.4], "r²SCAN+rVV10": [-0.22, 0.02, 12.6, 12.6, 12.6], "optB88-vdW": [-0.3, 0.04, 12.4, 12.4, 12.5], "RPBE": [-0.72, 0.06, 12.2, 12.3, 12.4], "bonds_at_the_saddle": "Al–C 2.21 Å", "log10_prefactor": 12.8}, {"step": "Al(C2H5)3* → Al(C2H5)3(g)", "rev-vdW-DF2": [1.38, 1.38, 4.8, 7.2, 8.9], "r²SCAN+rVV10": [1.54, 1.54, 3.1, 5.8, 7.7], "optB88-vdW": [1.34, 1.34, 5.3, 7.6, 9.2], "RPBE": [0.04, 0.04, 13.0, 13.1, 13.1], "log10_prefactor": 19.4}, {"step": "Al(C2H5)3* + ZrCl4* → Al(C2H5)3Cl* + ZrCl3*", "note": "In DFT further bonds parted beyond its top.", "rev-vdW-DF2": [0.96, 1.46, -2.2, 0.5, 2.4], "r²SCAN+rVV10": [1.13, 1.66, -4.3, -1.2, 0.9], "optB88-vdW": [0.8, 1.36, -1.1, 1.4, 3.2], "RPBE": [0.42, 1.43, -1.9, 0.8, 2.6], "bonds_at_the_saddle": "Zr–Cl 3.38 Å, Al–Cl 3.33 Å", "log10_prefactor": 13.3}], "C2H5*": [{"step": "C2H5* → C2H4* + H*", "values": "as above"}, {"step": "C2H5* → CH3CH* + H*", "rev-vdW-DF2": [-0.12, 1.24, 0.8, 2.8, 4.3], "r²SCAN+rVV10": [-0.13, 1.25, 0.6, 2.7, 4.1], "optB88-vdW": [-0.12, 1.31, 0.0, 2.2, 3.7], "RPBE": [0.02, 1.38, -0.7, 1.6, 3.2], "bonds_at_the_saddle": "C–H 1.69 Å", "log10_prefactor": 13.7}, {"step": "C2H5* → CH2* + CH3*", "rev-vdW-DF2": [-0.31, 1.77, -4.9, -1.7, 0.5], "r²SCAN+rVV10": [-0.35, 1.83, -5.5, -2.2, 0.1], "optB88-vdW": [-0.35, 1.78, -5.0, -1.8, 0.5], "RPBE": [-0.27, 1.83, -5.5, -2.2, 0.1], "bonds_at_the_saddle": "C–C 2.30 Å", "log10_prefactor": 13.8}]}, "the_precursor_alone": {"about": "One dose and purge of the precursor on the clean face at 400 °C, in rev-vdW-DF2's simulation.", "gases_given_off_less_taken_up_per_nm2": {"AlCl3(g)": 1.3, "ZrCl4(g)": -1.3, "AlCl(g)": 0.34}, "left_on_each_nm2": {"Cl*": 0.81}, "one_of_its_routes": "17/9 ZrAl3(s) + ZrCl4(g) → 13/9 Zr2Al3(s) + 4/3 AlCl3(g)", "steps": [{"step": "ZrCl4(g) → ZrCl4*", "values": "as above"}, {"step": "ZrCl4* → ZrCl3* + Cl*", "values": "as above"}, {"step": "ZrCl3* → ZrCl2* + Cl*", "values": "as above"}, {"step": "ZrCl2* → ZrCl* + Cl*", "values": "as above"}, {"step": "ZrCl* → Zr* + Cl*", "values": "as above"}, {"step": "Zr* → Zr(s)", "values": "as above"}, {"step": "2/3 ZrAl3(s) → 1/3 Zr2Al3(s) + Al*", "times": "17/6", "reaction_energy_eV": {"rev-vdW-DF2": 0.47, "r²SCAN+rVV10": 0.51, "optB88-vdW": 0.44, "RPBE": 0.42}}, {"step": "2/3 Zr(s) + Al* → 1/3 Zr2Al3(s)", "times": "3/2", "reaction_energy_eV": {"rev-vdW-DF2": -0.89, "r²SCAN+rVV10": -1.02, "optB88-vdW": -0.87, "RPBE": -0.86}}, {"step": "Al* + Cl* → AlCl*", "times": "4/3", "values": "as above"}, {"step": "AlCl* + Cl* → AlCl2*", "times": "4/3", "values": "as above"}, {"step": "AlCl2* + Cl* → AlCl3*", "times": "4/3", "values": "as above"}, {"step": "AlCl3* → AlCl3(g)", "times": "4/3", "rev-vdW-DF2": [2.21, 2.21, -6.4, -2.5, 0.3], "r²SCAN+rVV10": [2.31, 2.31, -7.4, -3.3, -0.4], "optB88-vdW": [2.2, 2.2, -6.2, -2.3, 0.4], "RPBE": [1.38, 1.38, 2.5, 4.9, 6.5], "log10_prefactor": 17.0}]}, "by_thermodynamics": {"about": "Each reactant's most favourable overall reaction by itself or with the film, whatever its rate, among the calculated solids and this network's gases, by rev-vdW-DF2's free energy at 300 °C.", "ZrCl4": "none", "Al(C2H5)3": {"reaction": "21/13 ZrAl3(s) + Al(C2H5)3(g) → 19/13 Al4C3(s) + 21/13 ZrC(s) + 15/2 H2(g)", "electronic energy, and free energy at 200, 300 and 400 °C with each gas at 1 bar, in eV": {"rev-vdW-DF2": [-0.18, -4.79, -5.42, -6.08], "r²SCAN+rVV10": [-0.14, -4.76, -5.39, -6.04], "optB88-vdW": [-0.89, -5.51, -6.14, -6.79], "RPBE": [2.31, -2.31, -2.94, -3.59]}, "agreement": "The functionals agree on the sign at 300 °C, where they differ by up to 3.20 eV, or 64% of its mean size."}}, "decomposition_in_the_gas": {"method": "Single points in Gaussian bases in our DFT code, on PBE0-D3(BJ) structures, for the single steps that a search with the learned potential OrbMol-v2 found likeliest. Saddles have transition-state theory's rates, and bonds that break without one a ceiling, from rejoining at every collision. The rates are for 10 Pa of the vapour in 100 Pa of N2, and are forward ones alone, so less is lost where the products rejoin. Surfaces, chains and routes of several steps aren't counted, and can be far faster. Against 5 measured rates of silanes' and aluminium alkyls' eliminations at high pressure, the rates were off by a mean factor of 18.1 in ωB97M-V, 19.8 in PBE0-D3(BJ) and 86.0 in r²SCAN-D4. As free-energy barriers, in ωB97M-V, 8 differences between them of over 0.2 eV (0.68 on average) were 29% off, and 100% had the right sign. So ωB97M-V missed our pass mark (tenfold, with differences under 50% off and 85% right in sign). No transition metal's rate was checked, nor the slowing at low pressure. These rates aren't in the simulation.", "ZrCl4": {"fastest_at_400_°C": "ZrCl4 → ZrCl3 + Cl", "log10 of a ceiling on the calculated channels' forward rate per second at 200, 300 and 400 °C": {"ωB97M-V": [-35.0, -26.0, -19.9], "PBE0-D3(BJ)": [-35.0, -26.1, -19.9], "r²SCAN-D4": [-35.9, -26.8, -20.5], "ωB97M(2)": [-35.0, -26.0, -19.9], "CCSD(T)": [-34.6, -25.7, -19.7]}}, "Al(C2H5)3": {"fastest_at_400_°C": "Al(C2H5)3 → AlH(C2H5)2 + C2H4", "log10 of the calculated channels' forward rate per second at 200, 300 and 400 °C": {"ωB97M-V": [-1.5, 1.0, 2.8], "PBE0-D3(BJ)": [-0.8, 1.6, 3.3], "r²SCAN-D4": [0.5, 2.6, 4.2], "ωB97M(2)": [-2.0, 0.6, 2.4], "CCSD(T)": [-1.8, 0.8, 2.6]}}}}, "simulated_growth": {"about": "Simulated every 25 °C. Growth is the metal's atoms a nm² in the last cycle, and counts from 0.15. It's unlimited, as in chemical vapour deposition, if it's over 30 or if a dose of the precursor by itself still deposits over a quarter as much after 200 to 1,900 s of it, on the shared steps, which lack any traps or routes that this cycle's add. That deposit may then still be changing, by tenfold or more. What one reactant deposits otherwise is named at about that share, and etching is a net loss of the metal. Such rates assume an endless supply of gas. Self-limited growth needn't be saturated, since the cycle may clear the residues that stop a reactant by itself. A window is where growth is self-limited, the metal's share of the deposit is within 9 at.% of the film's, the precursor doesn't go on depositing with its residues, and no foreign solid is named. One is named only if it's favoured at the end of every dose (in unlimited growth, of the precursor's), among the elements and the incomplete set of compounds, nearly all binary, that were calculated. The face also has to hold over one atom a nm² of each of its foreign elements, even if only in whole ligands, so a solid may be favoured within a window too. Of several, the one that gains most for each of its atoms is named, though another may be more stable. All four functionals put every checked deposition from a halide, a carbonyl or RuO4 too far uphill, by about half of its enthalpy's mean size, so a lack of growth, or etching, may be false even where they agree.", "doubt": "In rev-vdW-DF2 at 350 to 400 °C a dose converts or removes nearly all of the main solid in the one layer within reach, so with a deeper reach it might go on.", "rev-vdW-DF2": {"outcomes": {"50 °C": "no growth of ZrAl3, with solid ZrC favoured", "75 to 100 °C": "no growth of ZrAl3", "125 to 225 °C": "no growth of ZrAl3, with solid ZrC favoured", "250 °C": "growth, with solid ZrC favoured; the co-reactant by itself, from the clean face, goes on depositing its own metal", "275 to 300 °C": "growth, with solid C favoured; the co-reactant by itself, from the clean face, goes on depositing its own metal", "325 °C": "growth, off the film's composition, with solid C favoured; the co-reactant by itself, from the clean face, goes on depositing its own metal", "350 to 650 °C": "the cycles deposit an excess of the co-reactant's metal, off the film's composition, with solid C favoured; a dose converts or removes nearly all of the main solid within reach, so the amounts may depend on that assumed depth; the co-reactant by itself, from the clean face, goes on depositing its own metal"}, "°C": [100, 150, 200, 250, 300, 350, 400], "Zr in a cycle": [0, 0.02, 0.0092, 0.24, 1.6, 4.4, 5.7], "Al in a cycle": [0, -0.068, 0.025, 0.72, 5.0, 65, 610], "Zr from the precursor alone": [0, 0, 0, 0, 0, 0, 0], "atoms from Al(C2H5)3 alone, in one dose after a long exposure of the clean face": [0, 0, 0, 0.29, 5.5, 70, 620], "still_changing_in_the_last_cycle": "75 and 150 °C", "at_225_°C_where_the_cycles_give_no_growth": {"left_on_each_nm2": {"C2H2*": 5.7, "CH2*": 0.45, "C*": 0.095, "Al*": 0.079}, "most_limiting_step": "C2H5* → C2H4* + H*, in the dose and purge of Al(C2H5)3. Its barrier on the bare face is 1.21 eV. Made ten times faster both ways, it raises the growth a few cycles later from 0.053 to 0.27, the most of 18 tried that pile up no residue. Over the last 20 of 200 more cycles the mean growth is 0.28 with that haste, and 0.053 without."}}, "r²SCAN+rVV10": {"outcomes": {"50 °C": "no growth of ZrAl3", "75 to 275 °C": "no growth of ZrAl3, with solid ZrC favoured", "300 to 375 °C": "growth, with solid C favoured; the co-reactant by itself, from the clean face, goes on depositing its own metal", "400 °C": "growth, off the film's composition, with solid C favoured; a dose converts or removes nearly all of the main solid within reach, so the amounts may depend on that assumed depth; the co-reactant by itself, from the clean face, goes on depositing its own metal", "425 to 650 °C": "the cycles deposit an excess of the co-reactant's metal, off the film's composition, with solid C favoured; a dose converts or removes nearly all of the main solid within reach, so the amounts may depend on that assumed depth; the co-reactant by itself, from the clean face, goes on depositing its own metal"}, "°C": [100, 150, 200, 250, 300, 350, 400], "Zr in a cycle": [0, 0.016, 0, 0.02, 0.15, 1.2, 4.2], "Al in a cycle": [0, 0.011, 0, 0.041, 0.43, 3.9, 36], "Zr from the precursor alone": [0, 0, 0, 0, 0, 0, 0], "atoms from Al(C2H5)3 alone, in one dose after a long exposure of the clean face": [0, 0, 0, 0, 0.23, 3.6, 39], "still_changing_in_the_last_cycle": "75 and 150 to 175 °C", "at_275_°C_where_the_cycles_give_no_growth": {"left_on_each_nm2": {"C2H2*": 6.6, "C*": 0.12, "Al(C2H5)*": 0.12, "CH2*": 0.076}, "most_limiting_step": "C2H5* → C2H4* + H*, in the dose and purge of Al(C2H5)3. Its barrier on the bare face is 1.26 eV. Made ten times faster both ways, it raises the growth a few cycles later from 0.055 to 0.12, the most of 20 tried that pile up no residue. Over the last 20 of 200 more cycles the mean growth is 0.14 with that haste, and 0.055 without."}}, "optB88-vdW": {"outcomes": {"50 °C": "no growth of ZrAl3, with solid ZrC favoured", "75 to 100 °C": "no growth of ZrAl3", "125 to 225 °C": "no growth of ZrAl3, with solid ZrC favoured", "250 °C": "growth, with solid ZrC favoured; the co-reactant by itself, from the clean face, goes on depositing its own metal", "275 to 325 °C": "growth, with solid C favoured; the co-reactant by itself, from the clean face, goes on depositing its own metal", "350 °C": "growth, off the film's composition, with solid C favoured; a dose converts or removes nearly all of the main solid within reach, so the amounts may depend on that assumed depth; the co-reactant by itself, from the clean face, goes on depositing its own metal", "375 to 625 °C": "the cycles deposit an excess of the co-reactant's metal, off the film's composition, with solid C favoured; a dose converts or removes nearly all of the main solid within reach, so the amounts may depend on that assumed depth; the co-reactant by itself, from the clean face, goes on depositing its own metal", "650 °C": "the cycles deposit an excess of the co-reactant's metal, with solid C favoured; a dose converts or removes nearly all of the main solid within reach, so the amounts may depend on that assumed depth; the co-reactant by itself, from the clean face, goes on depositing its own metal"}, "°C": [100, 150, 200, 250, 300, 350, 400], "Zr in a cycle": [0, 0, 0.01, 0.17, 1.3, 4.0, 5.4], "Al in a cycle": [0, 0, 0.019, 0.52, 3.9, 39, 390], "Zr from the precursor alone": [0, 0, 0, -0.0052, 0, 0, 0], "atoms from Al(C2H5)3 alone, in one dose after a long exposure of the clean face": [0, 0, 0, 0.21, 3.5, 46, 400], "still_changing_in_the_last_cycle": "150 °C", "earlier_cycles_that_did_grow_where_the_last_doesn't,_if_ten_or_more": {"150 °C": 12}, "at_225_°C_where_the_cycles_give_no_growth": {"left_on_each_nm2": {"C2H2*": 3.5, "CH2*": 2.9, "C*": 1.2}, "most_limiting_step": "C2H5* → C2H4* + H*, in the dose and purge of Al(C2H5)3. Its barrier on the bare face is 1.28 eV. Made ten times faster both ways, it raises the growth a few cycles later from 0.043 to 0.21, the most of 12 tried that pile up no residue. Over the last 20 of 200 more cycles the mean growth is 0.25 with that haste, and 0.042 without."}}, "RPBE": {"outcomes": {"50 to 125 °C": "no growth of ZrAl3", "150 to 200 °C": "no growth of ZrAl3, with solid ZrC favoured", "225 °C": "no growth of ZrAl3, with solid C favoured", "250 to 275 °C": "growth, with solid C favoured; the co-reactant by itself, from the clean face, goes on depositing its own metal", "300 to 325 °C": "growth; the co-reactant by itself, from the clean face, goes on depositing its own metal", "350 to 500 °C": "growth; a dose converts or removes nearly all of the main solid within reach, so the amounts may depend on that assumed depth; the co-reactant by itself, from the clean face, goes on depositing its own metal", "525 to 650 °C": "etching; a dose converts or removes nearly all of the main solid within reach, so the amounts may depend on that assumed depth; the co-reactant by itself, from the clean face, goes on depositing its own metal"}, "°C": [100, 150, 200, 250, 300, 350, 400], "Zr in a cycle": [0, 0.014, 0.013, 0.26, 1.2, 1.5, 1.5], "Al in a cycle": [0, -0.0072, 0.04, 0.79, 3.5, 4.6, 4.6], "Zr from the precursor alone": [0, 0, 0, 0, 0, -0.0077, "etches all within reach"], "atoms from Al(C2H5)3 alone, in one dose after a long exposure of the clean face": [0, 0, 0, 0.63, 3.5, 6.6, 8.3], "still_changing_in_the_last_cycle": "150 to 175 °C", "at_225_°C_where_the_cycles_give_no_growth": {"left_on_each_nm2": {"CH2*": 7.1, "Al*": 0.59}, "most_limiting_step": "C2H5* → C2H4* + H*, in the dose and purge of Al(C2H5)3. Its barrier on the bare face is 1.35 eV. Made ten times faster both ways, it raises the growth a few cycles later from 0.066 to 0.2, the most of 20 tried that pile up no residue. Over the last 20 of 200 more cycles the mean growth is 0.23 with that haste, and 0.066 without."}}, "rev-vdW-DF2, if every adsorbate crowds every other": {"50 to 75 °C": "no growth of ZrAl3, with solid ZrH2 favoured", "100 °C": "no growth of ZrAl3", "125 °C": "no growth of ZrAl3, with solid ZrH2 favoured", "150 to 200 °C": "no growth of ZrAl3, with solid ZrC favoured", "225 to 250 °C": "no growth of ZrAl3, with solid C favoured", "275 °C": "no growth of ZrAl3, with solid C favoured; the co-reactant by itself, from the clean face, goes on depositing its own metal", "300 to 350 °C": "growth, with solid C favoured; the co-reactant by itself, from the clean face, goes on depositing its own metal", "375 °C": "growth, off the film's composition, with solid C favoured; a dose converts or removes nearly all of the main solid within reach, so the amounts may depend on that assumed depth; the co-reactant by itself, from the clean face, goes on depositing its own metal", "400 to 650 °C": "the cycles deposit an excess of the co-reactant's metal, off the film's composition, with solid C favoured; a dose converts or removes nearly all of the main solid within reach, so the amounts may depend on that assumed depth; the co-reactant by itself, from the clean face, goes on depositing its own metal"}, "rev-vdW-DF2, if a metal atom can join or leave the film with one halogen, as at a kink": {"50 to 225 °C": "no growth of ZrAl3, with solid ZrC favoured", "250 °C": "growth, with solid ZrC favoured; a dose converts or removes nearly all of the main solid within reach, so the amounts may depend on that assumed depth; the co-reactant by itself, from the clean face, goes on depositing its own metal", "275 °C": "growth, with solid C favoured; a dose converts or removes nearly all of the main solid within reach, so the amounts may depend on that assumed depth; the co-reactant by itself, from the clean face, goes on depositing its own metal", "300 to 325 °C": "growth, with solid C favoured; the co-reactant by itself, from the clean face, goes on depositing its own metal", "350 to 650 °C": "the cycles deposit an excess of the co-reactant's metal, off the film's composition, with solid C favoured; a dose converts or removes nearly all of the main solid within reach, so the amounts may depend on that assumed depth; the co-reactant by itself, from the clean face, goes on depositing its own metal"}}, "one_simulated_cycle": {"about": "Cycle 23 of rev-vdW-DF2's simulation at 250 °C, on each nm². Only the largest amounts are given.", "doses": [{"dose": "ZrCl4", "gases_given_off_less_taken_up": {"ZrCl4(g)": -0.24, "H2(g)": 0.18, "C2H4(g)": 0.11, "C2H2(g)": 0.11, "Al(C2H5)Cl2(g)": 0.02}, "left_after_its_purge": {"C2H2*": 5.2, "CH2*": 0.29, "AlCl3*": 0.25, "C2*": 0.23, "C*": 0.19, "AlCl2*": 0.071}, "change_in_solids": {"ZrAl3(s)": 0.14, "ZrAl2(s)": 0.094}}, {"dose": "Al(C2H5)3", "gases_given_off_less_taken_up": {"C2H4(g)": 2.1, "H2(g)": 2.1, "Al(C2H5)3(g)": -1.7, "Al(C2H5)2Cl(g)": 0.91, "C2H2(g)": 0.69, "C2H6(g)": 0.067}, "left_after_its_purge": {"C2H2*": 5.4, "Al*": 0.86, "CH2*": 0.34, "C*": 0.17, "Al(C2H5)*": 0.15, "C2*": 0.14}, "change_in_solids": {"ZrAl3(s)": 0.1, "ZrAl2(s)": -0.093}}]}, "simulated_window_up_to_400_°C": {"rev-vdW-DF2": "none", "r²SCAN+rVV10": "none", "optB88-vdW": "none", "RPBE": "none", "agreement": "No functional has one.", "rev-vdW-DF2, if every adsorbate crowds every other": "none", "rev-vdW-DF2, if a metal atom can join or leave the film with one halogen, as at a kink": "none"}}